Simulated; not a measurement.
{"step": "CH3CHO* → CH3CO* + H*", "face": "Cu(111)", "about": "Part of a network of reactions for the thermal atomic layer deposition of Cu on itself. The slab was cut from the crystal at rev-vdW-DF2's lattice (a = 3.608 Å), and is 6.2 Å thick, with its lowest 50% of atoms held. In rev-vdW-DF2's tests of this slab with Cl, CO and an adatom, a finer k-mesh than the energies' moved an energy of adsorption by up to 0.02 eV (1.4%), a wider cell (where the site was the same) by 0.03 eV (2.2%), and more held layers by 0.04 eV (3.0%), where the percentages are of those energies' mean size.", "method": "Plane-wave PAW DFT in our DFT code. rev-vdW-DF2 made the structures and vibrations, from starts that learned potentials proposed, and r²SCAN+rVV10, optB88-vdW and RPBE are single points on those structures. optB88-vdW is close kin to rev-vdW-DF2, so their agreement shows little, and RPBE has no dispersion, so it binds large fragments too weakly. A star marks what is adsorbed. Each fragment is alone in its cell on a clean face, where a film that grows is crowded and rough. Energies are electronic, with no zero-point energy unless they say so. The slab is Cu64, with its lowest 32 atoms held, in a cell of 0.90 nm² by 25 Å, with a dipole correction. Its k-mesh is 2×2 shifted for structures and 4×4 shifted for energies, which are extrapolated from a Gaussian smearing of 0.2 eV. Each energy had a search for lower electronic states. rev-vdW-DF2's also tested for a magnet, and the other methods have spin only where it found one. Wavenumbers are with the slab held still, so by the reduced mass the stretch of a bond to one of its atoms is too low, by up to about half where that atom is much the lighter. Reactants and products are each at their lowest found, and apart, from runs that aren't among those timed here. Free molecules and solids were relaxed in rev-vdW-DF2 too, in cells and meshes of their own, and each method has one cutoff for them and the slab. Atoms count as bonded within 1.22 times the sum of their covalent radii plus 0.1 Å, and hollows of different stacking aren't told apart.", "search": "The learned potential PET-MAD began 18 scans and 40 guesses with the bonds half made, and refined the lowest, which it also tried at 24 other places. Another learned potential climbed from 32 copies of the lowest tops. DFT tried 1 of the lowest paths, and a lower one may exist. Moves between sites and conformers are taken to be faster than the step. One calculator jumped between all these structures, which is the likely cause of any warning on its trajectory's energy.", "known_errors": ["Against 15 barriers of small molecules on Ru, Rh, Ir and NiAl, derived from measurements (three are those of functionals that match molecular beams, one of them RPBE), the mean absolute error was 0.41 eV (46% of the mean size) in rev-vdW-DF2, 0.50 (55%) in r²SCAN+rVV10, 0.35 (39%) in optB88-vdW and 0.16 (18%) in RPBE. On average rev-vdW-DF2 put the 7 from the gas 0.56 eV (77%) too low, the 5 splittings on the surface 0.29 eV (31%) too low and the 3 recombinations 0.28 eV (22%) too high. In rev-vdW-DF2, 29 differences between them of over 0.2 eV (0.87 on average) were 58% off, and 86% had the right sign. So rev-vdW-DF2 missed our pass mark (0.2 eV and 25%, with differences under 50% off and 85% right in sign). RPBE met it. Trends between faces are barely tested. No measured case had a halogen, a precursor or a large ligand, or was on Mo or a silicide.", "A random 162 steps were searched again on PET-MAD alone, about three times as hard and from another seed. In rev-vdW-DF2 its top was over 0.1 eV lower (about 14% of a typical barrier) in 24, and that much higher in 11. Only 10 of the lower ones were converged saddles that lead to the products, and those were at most 0.5 eV lower.", "As a test of the program alone, VASP made r²SCAN+rVV10 single points on the same structures for 1099 steps of smaller fragments without spin. Its barriers differed from our DFT code's by a mean 0.004 eV (0.6% of their mean size), and by at most 0.03."], "outcome": "The top is a saddle that was converged on DFT's forces, with a negative curvature along its mode. DFT relaxations from its two sides gave the structures before and after it. Those could stop at 0.05 eV/Å, so either may be a shelf and no true minimum.", "top_above_the_reactants_eV": {"rev-vdW-DF2": 0.8, "r²SCAN+rVV10": 0.68, "optB88-vdW": 0.88, "RPBE": 1.12, "range": "0.44 eV, 51% of their mean size (0.20 eV without RPBE)"}, "top_above_the_free_molecule_eV": {"rev-vdW-DF2": 0.44, "r²SCAN+rVV10": 0.15, "optB88-vdW": 0.47, "RPBE": 1.26, "range": "1.11 eV, 191% of their mean size (0.32 eV without RPBE)", "signs": "agree"}, "reaction_energy_eV": {"rev-vdW-DF2": 0.23, "r²SCAN+rVV10": 0.03, "optB88-vdW": 0.29, "RPBE": 0.53, "range": "0.50 eV, 185% of their mean size (0.26 eV without RPBE)", "signs": "too near zero to tell"}, "rates": {"about": "By transition-state theory, at kT/h over the highest in free energy of the top and the two sides, with no tunnelling, diffusion or count of equivalent paths. Where two fragments meet, a constant is per site, and is to be multiplied by both coverages. The adsorbate's atoms vibrate harmonically on a rigid slab, with imaginary modes and those under 50 cm⁻¹ raised to that, which understates the entropy of what is loosely bound.", "°C": [200, 300, 400], "forward": {"rev-vdW-DF2_zero_point_change_to_the_top_eV": -0.17, "rev-vdW-DF2_prefactor_over_the_top_at_300_°C_per_s": "7.7e+11", "log10_rate_constant_per_s": {"rev-vdW-DF2": [5.2, 6.4, 7.2], "r²SCAN+rVV10": [6.4, 7.4, 8.1], "optB88-vdW": [4.3, 5.7, 6.6], "RPBE": [1.8, 3.6, 4.9], "range": [4.6, 3.8, 3.2], "range_without_RPBE": [2.1, 1.7, 1.5]}}, "backward": {"rev-vdW-DF2_zero_point_change_to_the_top_eV": -0.04, "rev-vdW-DF2_prefactor_over_the_top_at_300_°C_per_s": "1.0e+13", "log10_rate_constant_per_s": {"rev-vdW-DF2": [7.3, 8.3, 9.1], "r²SCAN+rVV10": [6.4, 7.6, 8.4], "optB88-vdW": [7.0, 8.1, 8.9], "RPBE": [7.1, 8.2, 8.9], "range": [0.9, 0.7, 0.7], "range_without_RPBE": [0.9, 0.7, 0.7]}}, "from_the_gas": {"about": "Of an ideal gas that is trapped at every collision, and then either leaves or takes this step, on 15 sites a nm².", "collisions_per_site_and_s_at_10_Pa": [12000.0, 11000.0, 10000.0], "log10_chance_per_collision": {"rev-vdW-DF2": [-7.3, -6.6, -6.0], "r²SCAN+rVV10": [-4.3, -4.1, -3.9], "optB88-vdW": [-7.7, -6.9, -6.2], "RPBE": [-16.0, -13.7, -12.1], "range": [11.7, 9.6, 8.2], "range_without_RPBE": [3.4, 2.8, 2.3]}}}, "in_rev-vdW-DF2": {"apart": {"CH3CHO*": "O to 1 Cu", "CH3CO*": "C to 1 Cu; O to 1 Cu", "H*": "H to 3 Cu"}, "along_the_path": {"before": {"eV_against_the_top_on_the_structures_mesh": -0.76, "parting_C5–H6_Å": 1.11, "bonded": "O to 1 Cu"}, "top": {"eV_against_the_top_on_the_structures_mesh": 0.0, "parting_C5–H6_Å": 1.55, "bonded": "C to 1 Cu; H to 1 Cu; O to 1 Cu"}, "after": {"eV_against_the_top_on_the_structures_mesh": -0.57, "parting_C5–H6_Å": 3.58, "bonded": "C to 1 Cu; H to 3 Cu; O to 1 Cu"}}, "at_the_top": {"bonds_to_the_slab_Å": {"C5–Cu(s)": [2.04], "H6–Cu(s)": [1.68], "O7–Cu(s)": [2.17]}, "own_bonds_Å": {"C1–H2": 1.1, "C1–H3": 1.1, "C1–H4": 1.1, "C1–C5": 1.5, "C5–O7": 1.24}, "bader_charge_e": -0.34, "bader_charges_e": {"C1": 0.02, "H2": 0.04, "H3": 0.03, "H4": 0.05, "C5": 0.73, "H6": -0.12, "O7": -1.1}, "work_function_eV": {"clean": 5.02, "with_it": 4.46}, "d_band_centre_of_the_bonded_atoms_when_clean_eV": -2.44, "largest_move_of_a_slab_atom_Å": 0.1, "wavenumbers_cm-1": "891i 57 82 107 119 198 210 443 531 738 923 945 1033 1186 1320 1398 1406 1522 2932 2998 3042", "structure_Å": "C1 0.00 0.00 3.14; H2 -0.66 -0.01 4.02; H3 0.30 1.03 2.89; H4 0.90 -0.59 3.38; C5 -0.69 -0.66 1.99; H6 -1.51 0.37 1.17; O7 -1.28 -1.74 2.10; Cu(s) -0.33 -0.08 0.07; Cu(s) -1.69 -2.37 0.07"}}, "notes": ["In RPBE the reactant lies above the free molecule at this structure, so that method's rates here mean little.", "No barrier was sought between the gas and its adsorbed state."], "run_times": ["a search for a fragment's poses with the learned potential PET-MAD (71 atoms): 904 s on 16 vCPUs (Intel Xeon).", "a search for a step's saddles with the learned potential PET-MAD (71 atoms): 707 s on 16 vCPUs (AMD EPYC).", "rev-vdW-DF2 search for a saddle and its ends in our DFT code, with the learned potential PET-MAD choosing the steps (71 atoms): 602 s on 16 vCPUs (Intel Xeon).", "rev-vdW-DF2 relaxation of a slab in our DFT code (64 atoms): 33 s on 16 vCPUs (AMD EPYC).", "rev-vdW-DF2 single point on a slab in our DFT code, with a search for lower electronic states, 3 runs (64 to 71 atoms): 22 to 346 s each on 16 vCPUs (AMD EPYC).", "r²SCAN+rVV10 single point on a slab in our DFT code, with a search for lower electronic states, 2 runs (64 to 71 atoms): 210 to 496 s each on 16 vCPUs (AMD EPYC, Intel Xeon).", "optB88-vdW single point on a slab in our DFT code, with a search for lower electronic states, 2 runs (64 to 71 atoms): 71 to 73 s each on 16 vCPUs (AMD EPYC, Intel Xeon).", "RPBE single point on a slab in our DFT code, with a search for lower electronic states, 2 runs (64 to 71 atoms): 50 to 64 s each on 16 vCPUs (AMD EPYC).", "searches for saddles and their ends with a learned potential, and not DFT (71 atoms): 17 s on one shared H100.", "rev-vdW-DF2 force constants of an adsorbate by finite differences in our DFT code, 2 runs (71 atoms): 333 to 766 s each on 16 vCPUs (AMD EPYC, Intel Xeon)."]}